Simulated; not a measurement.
{"formula": "SrMg2Pt", "space_group": "Cmcm", "property": "orbital make-up of the electronic states", "method": {"name": "r²SCAN, with Löwdin's projections of the states", "program": "our DFT code", "known_error": "In our tests on 61 crystals, our DFT code and VASP agreed within 0.05 eV on a centre and 1 point on a share nine times in ten, but another choice of orbitals often changes a share by 10 to 60% of itself, and typically moves a centre by 0.1 eV, or by 0.3 for an early metal's d and 0.7 for a metal's p."}, "notes": ["Our DFT code projects the states on free atoms' orbitals, made orthogonal by Löwdin's method, and our own script averages over energy, so counts and shares are approximate.", "A shell's centre is the mean energy of the middle 80% of its filled states, over all its element's atoms, and its marks are the means around their 10% and 90% points. Its count includes its share of the bonds, so a formally empty shell has one too.", "Energies are from the Fermi level, and states are counted down to −12 eV. A shell may have gaps between its marks, so its centre is a mean and needn't be a level. Weight in a distant band can pull a mark far out, and the centre too.", "Densities of states are of both spins, and are converged to about 5%, except beside narrow peaks and in dips. Those at the Fermi level are averaged over about 0.1 eV, so beside a steep edge they take in its tail.", "The empty d shell of Sr is projected on for the shares, and not for the counts.", "The d shell of Sr is wide enough to take in part of the neighbours' states, so its weight at the Fermi level can be too high.", "These states are calculated without spin–orbit coupling, which would split Pt 5d."], "caution": "Some of these results are doubtful; see the notes after them.", "structure": {"cell": {"a": 4.34, "b": 11.297, "c": 8.13}, "sites": [["Sr", "4c", 0, 0.0514, 0.25], ["Mg", "8f", 0, 0.3296, 0.0618], ["Pt", "4c", 0, 0.7691, 0.25]], "relaxed_in": "r²SCAN", "starting_structure": "a calculated one from the Materials Cloud three-dimensional crystals database, as copied in the data set Massive Atomic Diversity"}, "values": {"filled_shells": {"Pt 5d": {"electrons_per_atom": 9.6, "centre_eV": -3.21, "lower_mark_eV": -3.8, "upper_mark_eV": -2.6}}, "states_at_the_fermi_level_per_eV_per_atom": 0.54, "mean_states_per_eV_per_atom_in_ranges_from_the_fermi_level": {"−1.5 to 0 eV": 0.37, "−0.3 to 0 eV": 0.41, "0 to 0.3 eV": 0.64, "0 to 1.5 eV": 0.53}, "shares_at_the_fermi_level_percent": {"Sr 4d": 36, "Pt 5d": 7, "the rest": 57}, "states_at_the_fermi_level_per_eV_per_atom_of_its_element": {"Sr 4d": 0.78, "Pt 5d": 0.16}}, "ground_state": {"method": "r²SCAN", "program": "our DFT code", "energy_above_hull_meV_per_atom": 0, "magnetic_order": "none"}, "notes_on_the_results": {"notes": ["Within 1.5 eV of the Fermi level the density of states, per eV and atom and averaged over about 0.1 eV, is highest (0.64) at +0.20 eV. Within 1.5 eV of the Fermi level it is lowest (0.22) at the lower end of that range.", "The rest of the states lies in shells that aren't named, such as most elements' outer s, or in no orbital, as between the atoms. At the Fermi level it is so large that the named shells are a poor description. Most metals' empty p shells aren't projected on, so their neighbours' counts and shares take in part of that weight."]}, "run_times": {"this_property": ["Our DFT code, r²SCAN single point with density of states, 2 runs (8 atoms, 405 k-points, 2,048-point k-mesh for the density of states): 14 to 32 s each on 16 vCPUs.", "Of these, the runs added for the analysis of the shells used 8.5 vCPU-minutes.", "Of these, the runs added for the analysis of the Fermi level used 3.7 vCPU-minutes."]}}